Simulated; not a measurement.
{"formula": "Li2AgNiF6", "space_group": "P1", "property": "refractive index and optical absorption", "method": {"name": "r²SCAN+U by independent particles, moved to HSE06's gap, without excitons, local fields, phonons or spin–orbit coupling", "program": "dft", "known_error": "We have no test on magnets, and in our tests on 54 other crystals with direct gaps over 1.2 eV, it missed the refractive index measured below the gap by 3% on average."}, "notes": ["The onsets share the error of HSE06's gap. In our tests on 44 magnetic insulators of 3d metals, HSE06 missed the measured gap, mostly an edge of absorption, by 0.7 eV on average, and was usually too wide.", "Coordinates of k are in the reciprocal axes of the conventional cell.", "The remaining notes are on the crystal's structure and ground state.", "r²SCAN+U can choose the wrong magnetic order, or give one to a crystal that really has none."], "caution": "Some of these results are doubtful; see the notes after them.", "structure": {"cell": {"a": 5.078, "b": 5.272, "c": 5.425, "alpha": 65.27, "beta": 89.72, "gamma": 61.13}, "sites": [["Li", "1a", 0, 0, 0], ["Li", "1a", 0.478, 0.9777, 0.5226], ["Ag", "1a", 0.7149, 0.5459, 0.1436], ["Ni", "1a", 0.208, 0.5513, 0.6262], ["F", "1a", 0.1615, 0.9754, 0.3546], ["F", "1a", 0.2652, 0.1071, 0.8032], ["F", "1a", 0.4375, 0.3913, 0.3718], ["F", "1a", 0.6082, 0.4111, 0.8565], ["F", "1a", 0.8026, 0.7425, 0.3752], ["F", "1a", 0.9498, 0.7339, 0.8617]], "relaxed_in": "r²SCAN+U (U = 2.4 eV on Ni)", "starting_structure": "a calculated one from the Alexandria database"}, "values": {"refractive_index_at_long_wavelengths": 1.68, "electronic_permittivity": 2.81, "refractive_index_at_589_nm": 1.81, "refractive_index_at_589_nm_by_polarisation": {"at 52° from b": 1.57, "at 42° from a": 1.91, "at 39° from c": 1.92}, "birefringence_at_long_wavelengths": 0.227, "birefringence_at_589_nm": 0.349, "abbe_number": null, "onset_of_direct_absorption_at_1_per_μm_eV": 2.48, "onset_above_band_gap_eV": 0.23, "onset_of_direct_absorption_at_10_per_μm_eV": 2.56, "direct_absorption_at_589_nm_per_μm": 0, "efficiency_of_an_ideal_solar_cell_0.5_μm_thick_by_direct_absorption_percent": 11.0}, "ground_state": {"method": "r²SCAN+U", "program": "dft", "energy_above_hull_meV_per_atom": 40, "magnetic_order": "ferrimagnetic", "kind_of_order_is_decided_in_this_method": false}, "notes_on_the_results": {"notes": ["Every transition is moved up by 1.54 eV, which makes the least direct gap 2.48 eV, as in HSE06. The band gap in HSE06 is 2.25 eV, and without phonons nothing is absorbed between the two.", "The transition across r²SCAN+U's least direct gap, at a point near k = (0.06, 0.28, 0.43), is weak: its Kane energy 2|p|²/m is 0.08 eV, as a mean over polarisations. No transition at that point up to 3.0 eV higher has a mean Kane energy of 1 eV. But absorption is strong just above that gap, so the transition across the least direct gap doesn't describe the edge.", "The polarisations' onsets lie close together: their spread, from where one reaches 1 per μm to where all do, is 0.05 eV.", "Up to 9 eV, the mean ε₂, smoothed by 0.1 eV, has 5 peaks, of which the lowest in energy and the most prominent are 1.6 at 2.6 eV, 2.9 at 3.4 eV, 1.4 at 5.1 eV and 0.75 at 6.8 eV.", "The mean index rises by 0.4642 from 656 to 486 nm, for an Abbe number of 1.7, which doesn't count, since the crystal absorbs at or near those wavelengths.", "Sunlight (AM1.5G) offers 9.7 mA/cm² above the band gap of 2.25 eV, of which a film 500 nm thick on a mirror, with no reflection at its front, absorbs 6.1 by direct transitions. With only the radiative loss of a perfect absorber with that gap, a film's efficiency would be 11.0%. That is as uncertain as the absorption near the edge.", "The shift exceeds the gap that it corrects, so the strength of the absorption near the edge is uncertain. Where that absorption is strong, the index is uncertain too, even at long wavelengths. In a magnet one shift for all transitions is crude, and those within an ion's own shell, which colour many such crystals, are missing.", "The remaining notes are on the crystal's structure and ground state.", "The magnetic order is undecided, since the lowest states are too close to rank with confidence.", "The gap depends on the order: in r²SCAN+U and on the same k-points, another state, with opposed spins and no net moment, has a gap that is 0.23 eV wider.", "The crystal has moments on Ag, which has no U, and in our tests on such compounds the gap in r²SCAN+U was typically a third of HSE06's."]}, "run_times": {"this_property": ["HSE06 single point with band energies (10 atoms, 4×4×4 k-mesh, bands at 5 k-points, spin-polarised): 96 s on 16 vCPUs (Intel Xeon).", "r²SCAN+U single point with independent-particle optics (10 atoms, 384 k-points, 192-point k-mesh for the optics, 75 bands, k·p interpolation between the k-points, spin-polarised): 86 s on 16 vCPUs (Intel Xeon).", "r²SCAN+U single point with independent-particle optics (10 atoms, 384 k-points, 1 k-point for the optics, 18 empty bands, spin-polarised): 1.7 min on 16 vCPUs (Intel Xeon).", "Together these used 76 vCPU-minutes."]}}